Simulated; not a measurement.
{"formula": "La6ScGe2S14", "space_group": "P3", "property": "electric field gradients and quadrupole couplings", "method": {"name": "r²SCAN", "program": "dft", "known_error": "In our tests on 74 crystals, 83 quadrupole couplings of various elements lay typically 10% from the measured ones, and within 25% four times in five, though small ones can be far off."}, "notes": ["The gradients are for atoms at rest. Vzz is the tensor's principal value of largest size. A coupling is the size of eQVzz/h, for the isotope's tabulated quadrupole moment Q (Stone, IAEA, INDC(NDS)-0833, 2021). A site's number counts its element's sites in the structure's order."], "caution": "The crystal's structure or ground state is in some doubt; see the notes after the results.", "values": {"sites": {"La1": {"Vzz_1e21_V_per_m2": -10.8, "asymmetry": 0.76, "isotope": "139La", "quadrupole_coupling_size_MHz": 53.8, "highest_NQR_line_MHz": 10.8}, "La2": {"Vzz_1e21_V_per_m2": 8.95, "asymmetry": 0.65, "isotope": "139La", "quadrupole_coupling_size_MHz": 44.6, "highest_NQR_line_MHz": 9.13}, "Sc": {"Vzz_1e21_V_per_m2": 0.97, "asymmetry": 0.0, "Vzz_axis": "along c", "isotope": "45Sc", "quadrupole_coupling_size_MHz": 5.17, "highest_NQR_line_MHz": 1.11}, "Ge1": {"Vzz_1e21_V_per_m2": -2.34, "asymmetry": 0.0, "isotope": "73Ge", "quadrupole_coupling_size_MHz": 11.1, "highest_NQR_line_MHz": 1.85}, "Ge2": {"Vzz_1e21_V_per_m2": -1.49, "asymmetry": 0.0, "isotope": "73Ge", "quadrupole_coupling_size_MHz": 7.05, "highest_NQR_line_MHz": 1.17}, "S1": {"Vzz_1e21_V_per_m2": 12.1, "asymmetry": 0.0, "isotope": "33S", "quadrupole_coupling_size_MHz": 20.4, "highest_NQR_line_MHz": 10.2}, "S2": {"Vzz_1e21_V_per_m2": 13.3, "asymmetry": 0.0, "isotope": "33S", "quadrupole_coupling_size_MHz": 22.3, "highest_NQR_line_MHz": 11.2}, "S3": {"Vzz_1e21_V_per_m2": 1.68, "asymmetry": 0.57, "isotope": "33S", "quadrupole_coupling_size_MHz": 2.81, "highest_NQR_line_MHz": 1.48}, "S4": {"Vzz_1e21_V_per_m2": 12.7, "asymmetry": 0.09, "isotope": "33S", "quadrupole_coupling_size_MHz": 21.4, "highest_NQR_line_MHz": 10.7}, "S5": {"Vzz_1e21_V_per_m2": 1.81, "asymmetry": 0.79, "isotope": "33S", "quadrupole_coupling_size_MHz": 3.04, "highest_NQR_line_MHz": 1.67}, "S6": {"Vzz_1e21_V_per_m2": 13.5, "asymmetry": 0.05, "isotope": "33S", "quadrupole_coupling_size_MHz": 22.7, "highest_NQR_line_MHz": 11.3}}}, "structure": {"cell": {"a": 10.384, "c": 5.908}, "sites": [["La", "3d", 0.131, 0.3652, 0], ["La", "3d", 0.3607, 0.2328, 0.483], ["Sc", "1a", 0, 0, 0.765], ["Ge", "1b", "1/3", "2/3", 0.4218], ["Ge", "1c", "2/3", "1/3", 0.9008], ["S", "1b", "1/3", "2/3", 0.7998], ["S", "1c", "2/3", "1/3", 0.2718], ["S", "3d", 0.0865, 0.2415, 0.5266], ["S", "3d", 0.1042, 0.5869, 0.2677], ["S", "3d", 0.2412, 0.1558, 0.9968], ["S", "3d", 0.5214, 0.1085, 0.7545]], "relaxed_in": "r²SCAN", "starting_structure": "a guess, made by putting other elements into another crystal's structure, and relaxing or resizing it with learned potentials"}, "ground_state": {"method": "r²SCAN", "program": "dft", "energy_above_hull_meV_per_atom": 21, "magnetic_order": "none"}, "notes_on_the_results": {"notes": ["At La1, La2, Ge1, Ge2, S1, S2, S3, S4, S5 and S6, a coarser mesh of k-points may change the gradient by up to a quarter, or by 0.04 × 10²¹ V/m² where it is small.", "The remaining notes are on the crystal's structure and ground state.", "The ground state's Fermi level lies about 0.2 eV above a gap of about 2.1 eV, with 1 electron between them for every 23 atoms. A functional without exact exchange, or a high symmetry, can spread out a carrier that the real crystal traps."]}, "run_times": {"this_property": ["r²SCAN single point with electric field gradients, 2 runs (23 atoms): 33 s (225 k-points) and 50 s (360 k-points) on 16 vCPUs (AMD EPYC)."]}}